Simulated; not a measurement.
{"formula": "Ag3TiTe4", "space_group": "P-43m", "property": "optical response and colour of a metal", "method": {"name": "r²SCAN+rVV10", "program": "dft", "known_error": "In our tests on 21 metals, its reflectance near 633 nm missed the measured one by 4 percentage points in the median, but by 19 to 28 in copper, TiN and AuAl₂, and in an earlier test by 38 in VN."}, "notes": ["The spectrum is that of independent particles, without local fields or spin–orbit coupling. The free electrons' damping isn't calculated, but taken as 0.1 eV. The transitions between bands are smeared by 0.1 eV, and their lifetimes, which would smooth peaks and dips, are left out.", "A reflectance is a flat surface's at normal incidence, and the colour is that of its mirror reflection in daylight. They and ε are means over polarisations. The film is free-standing and has that mean ε, and the sunlight is AM1.5G. The sphere is far smaller than the wavelength, and a value for a range is a mean over photon energy. The dip is the lowest clear local minimum from 390 to 750 nm, and its place is only rough.", "r²SCAN+rVV10 puts the filled d bands of Ag too high, so any transitions from them begin too low, in a true metal by some tenths of an eV.", "The lowest plasmon is taken as the first energy at which ε₁ rises through zero with an ε₂ under 2, or under 5 if that zero is sharp. The strongest peak of energy loss can lie far higher."], "structure": {"cell": {"a": 6.348}, "sites": [["Ag", "3c", 0, 0.5, 0.5], ["Ti", "1b", 0.5, 0.5, 0.5], ["Te", "4e", 0.2557, 0.2557, 0.2557]], "relaxed_in": "r²SCAN+rVV10", "starting_structure": "a calculated one, made by putting other elements into a structure from the Materials Project or the Crystallography Open Database and relaxing it with the learned potential PET-OMat"}, "values": {"unscreened_plasma_energy_of_free_electrons_eV": 2.01, "lowest_plasmon_eV": 0.8, "interband_onset_eV": null, "width_of_clear_window_above_plasmon_eV": 0.0, "reflectance_percent": {"450 nm": 22, "550 nm": 34, "633 nm": 30, "650 nm": 29}, "permittivity_at_633_nm": {"ε1": 12, "ε2": 2.5}, "dip_in_reflectance": {"wavelength_nm": 460, "reflectance_percent": 21}, "interband_ε2": {"0.5 eV": 9.0, "0.75 eV": 2.3, "1 eV": 4.5, "1.25 eV": 3.3, "1.5 eV": 0.87, "2 eV": 3.4, "3 eV": 6.3, "5 eV": 4.4}, "colour_CIELAB": {"L*": 65, "a*": -9, "b*": 14, "C*": 17}, "sunlight_absorbed_by_an_opaque_piece_percent": 72, "daylight_through_a_10_nm_film_percent": 46, "absorption_of_a_small_sphere_in_water_um2_per_um3": {"400 to 700 nm": 10, "700 to 1350 nm": 5.1}, "mean_interband_ε2_from_800_to_2500_nm": 3.8}, "ground_state": {"method": "r²SCAN+rVV10", "program": "dft", "energy_above_hull_meV_per_atom": 82, "magnetic_order": "none"}, "notes_on_the_results": {"notes": ["With the transitions between bands, the lowest plasmon lies at 0.80 eV, where the mean ε₁ rises through zero and ε₂, with the free electrons' part, is 2.4. With such a loss a zero counts only if its width is under a fifth of its energy, and this one's width is 0.12 eV, which depends on the assumed damping.", "Up to 8 eV, the mean ε₂ of the transitions between bands has 5 peaks, of which the lowest in energy and the most prominent are 6.7 at 1.1 eV, 9.7 at 2.4 eV, 8.2 at 3.2 eV and 8.2 at 6.6 eV. It is already over 1 at 0.3 eV, the lowest energy that is looked at, so no onset is given. But it falls under 1 higher up. Counting only energies below 5 eV, it stays there longest from 1.49 eV, and that stretch ends at 1.87 eV. It is over 1 at the plasmon, so no clear window, in which it would stay under 1, opens there.", "Between 0.5 and 5 eV, a small sphere of it in water absorbs with its most prominent peak at 0.74 eV, where its cross-section for each volume is 21 μm² per μm³ and ε is −2.5 + 3.5i. By 5 eV that cross-section has risen further, to 42. The sphere's plasmon needs ε₁ near −3.5 and a small ε₂."]}, "run_times": {"this_property": ["r²SCAN+rVV10 single point with independent-particle optics (8 atoms, 256 k-points, 74 empty bands, k·p interpolation between the k-points): 19 min on 4 vCPUs (Intel Xeon 6975P-C)."]}}